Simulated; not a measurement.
{"formula": "BaIrInGe", "space_group": "P4/nmm", "property": "Bader charges", "method": {"name": "r²SCAN, with Bader's analysis of the density", "program": "our DFT code", "known_error": "In our tests on over 100 crystals, our DFT code's and VASP's mean charges of an element differed by 0.01 e in the median, and by about 0.3 e at most, in perchlorates, where our DFT code's match a calculation with all the electrons."}, "notes": ["A Bader charge is not an oxidation state: in a salt it's usually smaller, and in an alloy it also counts how the atoms share the space.", "Our own script averages the atoms' charges, and gives any maximum of the density on a bond between two like atoms of a non-metal or metalloid to those atoms.", "Electrons between the atoms, as in an electride, count as an atom's unless the density has a maximum there.", "The values leave out spin–orbit coupling."], "structure": {"origin_choice": 2, "cell": {"a": 4.207, "c": 12.371}, "sites": [["Ba", "2c", 0.25, 0.25, 0.2352], ["Ir", "2a", 0.75, 0.25, 0], ["In", "2b", 0.75, 0.25, 0.5], ["Ge", "2c", 0.25, 0.25, 0.8961]], "relaxed_in": "r²SCAN", "starting_structure": "a calculated one from the Alexandria database"}, "values": {"mean_charges_e": {"Ba": 1.25, "Ir": -0.79, "In": -0.39, "Ge": -0.07}, "mean_basin_volumes_Å3": {"Ba": 29.7, "Ir": 21.5, "In": 36.2, "Ge": 22.1}}, "ground_state": {"method": "r²SCAN", "program": "our DFT code", "energy_above_hull_meV_per_atom": 98, "magnetic_order": "none"}, "run_times": {"this_property": ["Our DFT code, r²SCAN single point with Bader charges (8 atoms, 392 k-points): 65 s on 4 vCPUs (Intel Xeon)."]}}